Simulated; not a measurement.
{"formula": "Sc2AgC", "space_group": "R-3m", "property": "Bader charges", "method": {"name": "r²SCAN, with Bader's analysis of the density", "program": "our DFT code", "known_error": "In our tests on over 100 crystals, our DFT code's and VASP's mean charges of an element differed by 0.01 e in the median, and by about 0.3 e at most, in perchlorates, where our DFT code's match a calculation with all the electrons."}, "notes": ["A Bader charge is not an oxidation state: in a salt it's usually smaller, and in an alloy it also counts how the atoms share the space.", "Our own script averages the atoms' charges, and gives any maximum of the density on a bond between two like atoms of a non-metal or metalloid to those atoms.", "Electrons between the atoms, as in an electride, count as an atom's unless the density has a maximum there.", "The remaining notes are on the crystal's structure and ground state.", "r²SCAN can give a metal moments that are too large, or that the real one lacks, and can choose the wrong order."], "values": {"mean_charges_e": {"Sc": 1.63, "Ag": -1.03, "C": -2.23}, "mean_basin_volumes_Å3": {"Sc": 11.0, "Ag": 29.0, "C": 17.8}}, "structure": {"cell": {"a": 3.331, "c": 21.5}, "sites": [["Sc", "6c", 0, 0, 0.2237], ["Ag", "3a", 0, 0, 0], ["C", "3b", 0, 0, 0.5]], "relaxed_in": "r²SCAN", "starting_structure": "a calculated one from the Alexandria database"}, "ground_state": {"method": "r²SCAN", "program": "our DFT code", "energy_above_hull_meV_per_atom": 54, "magnetic_order": "ferromagnetic", "kind_of_order_is_decided_in_this_method": false}, "run_times": {"this_property": ["Our DFT code, r²SCAN single point with Bader charges (4 atoms, 3,200 k-points, spin-polarised): 33 s on 16 vCPUs (Intel Xeon)."]}}